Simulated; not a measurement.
{"formula": "CaNi2Si3", "space_group": "C2/m", "property": "orbital make-up of the electronic states", "method": {"name": "r²SCAN, with Löwdin's projections of the states", "program": "our DFT code", "known_error": "In our tests on 61 crystals, our DFT code and VASP agreed within 0.05 eV on a centre and 1 point on a share nine times in ten, but another choice of orbitals often changes a share by 10 to 60% of itself, and typically moves a centre by 0.1 eV, or by 0.3 for an early metal's d and 0.7 for a metal's p."}, "notes": ["Our DFT code projects the states on free atoms' orbitals, made orthogonal by Löwdin's method, and our own script averages over energy, so counts and shares are approximate.", "A shell's centre is the mean energy of the middle 80% of its filled states, over all its element's atoms, and its marks are the means around their 10% and 90% points. Its count includes its share of the bonds, so a formally empty shell has one too.", "Energies are from the Fermi level, and states are counted down to −12 eV, or −17 for Si 3p. A shell may have gaps between its marks, so its centre is a mean and needn't be a level. Weight in a distant band can pull a mark far out, and the centre too.", "Densities of states are of both spins, and are converged to about 5%, except beside narrow peaks and in dips. Those at the Fermi level are averaged over about 0.1 eV, so beside a steep edge they take in its tail.", "The rest of the states lies in shells that aren't named, such as most elements' outer s, or in no orbital, as between the atoms. Most metals' empty p shells aren't projected on, so their neighbours' counts and shares take in part of that weight.", "The empty d shell of Ca is projected on for the shares, and not for the counts.", "The d shell of Ca is wide enough to take in part of the neighbours' states, so its weight at the Fermi level can be too high."], "structure": {"cell": {"a": 15.303, "b": 3.84, "c": 9.236, "beta": 105.59}, "sites": [["Ca", "2a", 0, 0, 0], ["Ca", "4i", 0.1509, 0, 0.705], ["Ni", "4i", 0.2036, 0, 0.1016], ["Ni", "4i", 0.3543, 0, 0.5577], ["Ni", "4i", 0.4951, 0, 0.2433], ["Si", "2d", 0, 0.5, 0.5], ["Si", "4i", 0.0513, 0, 0.3595], ["Si", "4i", 0.2206, 0, 0.3704], ["Si", "4i", 0.3502, 0, 0.0581], ["Si", "4i", 0.3628, 0, 0.8088]], "relaxed_in": "r²SCAN", "starting_structure": "a calculated one from the Alexandria database"}, "values": {"filled_shells": {"Ni 3d": {"electrons_per_atom": 8.9, "centre_eV": -2.68, "lower_mark_eV": -4.5, "upper_mark_eV": -1.3}, "Si 3p": {"electrons_per_atom": 3.1, "centre_eV": -4.24, "lower_mark_eV": -8.9, "upper_mark_eV": -1.0}}, "states_at_the_fermi_level_per_eV_per_atom": 0.24, "mean_states_per_eV_per_atom_in_ranges_from_the_fermi_level": {"−1.5 to 0 eV": 0.48, "−0.3 to 0 eV": 0.28, "0 to 0.3 eV": 0.26, "0 to 1.5 eV": 0.29}, "shares_at_the_fermi_level_percent": {"Si 3p": 36, "Ni 3d": 34, "Ca 3d": 14, "the rest": 17}, "states_at_the_fermi_level_per_eV_per_atom_of_its_element": {"Ca 3d": 0.2, "Ni 3d": 0.24, "Si 3p": 0.17}}, "ground_state": {"method": "r²SCAN", "program": "our DFT code", "energy_above_hull_meV_per_atom": 54, "magnetic_order": "none"}, "notes_on_the_results": {"notes": ["Within 1.5 eV of the Fermi level the density of states, per eV and atom and averaged over about 0.1 eV, is highest (0.75) at the lower end of that range. Within 1.5 eV of the Fermi level it is lowest (0.24) at the Fermi level."]}, "run_times": {"this_property": ["Our DFT code, r²SCAN single point with density of states, 2 runs (18 atoms, 400 k-points, 2,592-point k-mesh for the density of states): 2.0 to 2.1 min each on 16 vCPUs (AMD EPYC).", "Of these, the runs added for the analysis of the shells (methods run: r²SCAN) used 33 vCPU-minutes.", "Of these, the runs added for the analysis of the Fermi level (methods run: r²SCAN) used 34 vCPU-minutes.", "A calculation may also rest on runs that weren't added for it."]}}